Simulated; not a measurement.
{"formula": "AgCuGa2O4", "space_group": "P-6m2", "property": "point defect", "of": {"defect": "Ag on Cu's site"}, "method": {"name": "HSE06 supercell at one k-point, with the atoms held where r²SCAN left them after a search in PBEsol, and corrected for its size", "program": "VASP 6.6.1, with our DFT code for the band gap and the permittivities, and pydefect 0.10.1 for the correction"}, "notes": ["Charges from +2 to −2 were calculated, in a supercell of 96 atoms whose images lie 10.3 Å apart. There, at one mean-value k-point, away from Γ, VASP relaxed twelve defect structures with PBEsol, and then, with r²SCAN, the best at each charge that the defect held. A relaxation stops, often at its first step in the second functional, once it is predicted to gain under 4 meV more in the first or 8 meV in the second, and that gain is counted. One that runs out of steps may have up to 50 meV left. The size correction (after Kumagai and Oba) uses a static permittivity of 7.6 to 11.6 by axis.", "VASP then ran HSE06 on one of the defect's structures and on the perfect cell, with the atoms held. Those are the states that were stable in r²SCAN or might become so, with any other spin that lay lowest in PBEsol but that neither of the two could hold, and the hybrid hasn't tested any other charge. The valence-band top is the perfect cell's highest level, moved by r²SCAN's step from its k-point to the true top, and the gap of 1.6 eV is HSE06's by our DFT code.", "Where Ag has a partly filled d or f shell, its levels are less sure, since its structures and spins come from semilocal functionals, and a hybrid too can misplace such a shell.", "An electron that might trap itself beside it wasn't sought. Only the nearest neighbours are listed, so longer bonds may be left out.", "The remaining notes are on the crystal's structure and ground state.", "r²SCAN binds monovalent Cu in oxides too weakly against divalent Cu and the metal, by about 0.1 eV for each Cu atom in our test against measurement. So it makes Cu₂O unstable against CuO and Cu, though the real one is stable.", "r²SCAN puts Cu's and Ag's filled d levels too high, so such a compound's gap is typically 0.8 to 1.5 eV too narrow, and can close."], "structure": {"cell": {"a": 2.976, "c": 11.924}, "sites": [["Ag", "1a", 0, 0, 0], ["Cu", "1d", "1/3", "2/3", 0.5], ["Ga", "2i", "2/3", "1/3", 0.2605], ["O", "2g", 0, 0, 0.1763], ["O", "2h", "1/3", "2/3", 0.3449]], "relaxed_in": "r²SCAN", "starting_structure": "a calculated one from the Open Quantum Materials Database"}, "values": {"host_band_gap_eV": 1.64, "stable_charges": [0], "transition_levels": []}, "ground_state": {"method": "r²SCAN", "program": "our DFT code", "energy_above_hull_meV_per_atom": 31, "magnetic_order": "none"}, "notes_on_the_results": {"notes": ["The defect is neutral at every Fermi level, with no level found in the gap. No positive state was found to be stable in the gap. No negative state was found to be stable in the gap.", "Counting from the valence-band top, the study from r²SCAN's energies, in the same gap, has no level in the gap.", "At a charge of 0, it has 2 O at 2.00 Å, where Cu had 2 O at 1.85 Å."], "on_the_method": {"known_error": "This sort of defect wasn't checked systematically, but donors' levels deeper than 0.1 eV were 0.3 eV from measured ones on average, and anion vacancies' 0.5 eV."}}, "run_times": {"this_property": ["Our DFT code, r²SCAN single point (8 atoms, 128 k-points): 8 s on 4 vCPUs (AMD EPYC).", "Our DFT code, HSE06 single point with band energies (8 atoms, 243 k-points, bands at 4 k-points): 70 s on 16 vCPUs (AMD EPYC).", "Our DFT code, r²SCAN single point with band energies (8 atoms, 300 k-points, bands at 4 k-points): 6 s on 4 vCPUs (AMD EPYC).", "Our DFT code, r²SCAN DFPT Γ-point phonons, permittivity and Born charges with their ground state (8 atoms, 363 k-points, further k-points of its own for the field's response): 34 s on 16 vCPUs (AMD EPYC).", "pydefect, finite-size charge corrections, 10 runs: 2 to 3 s each on 4 vCPUs (AMD EPYC), summing to 29 s.", "Its runs, timed or not, include those on the perfect crystal, and the semilocal search for the defect's structures."]}}